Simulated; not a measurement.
{"formula": "NiSbSe", "space_group": "P2_13", "property": "optical response and colour of a metal", "method": {"name": "r²SCAN", "program": "dft", "known_error": "In our tests on 21 metals, its reflectance near 633 nm missed the measured one by 4 percentage points in the median, but by 19 to 28 in copper, TiN and AuAl₂, and in an earlier test by 38 in VN."}, "notes": ["The spectrum is that of independent particles, without local fields or spin–orbit coupling. The free electrons' damping isn't calculated, but taken as 0.1 eV. The transitions between bands are smeared by 0.1 eV, and their lifetimes, which would smooth peaks and dips, are left out.", "A reflectance is a flat surface's at normal incidence, and the colour is that of its mirror reflection in daylight. They and ε are means over polarisations. The film is free-standing and has that mean ε, and the sunlight is AM1.5G. The sphere is far smaller than the wavelength, and a value for a range is a mean over photon energy. The dip is the lowest clear local minimum from 390 to 750 nm, and its place is only rough.", "The lowest plasmon is taken as the first energy at which ε₁ rises through zero with an ε₂ under 2, or under 5 if that zero is sharp. The strongest peak of energy loss can lie far higher. Over 8 eV ε₁ often grazes zero, so the plasmon can be many eV wide, and another zero could have counted. Its energy hasn't been tested against measurement."], "values": {"unscreened_plasma_energy_of_free_electrons_eV": 2.93, "lowest_plasmon_eV": 19.34, "interband_onset_eV": null, "reflectance_percent": {"450 nm": 55, "550 nm": 47, "633 nm": 50, "650 nm": 50}, "permittivity_at_633_nm": {"ε1": 6.5, "ε2": 20}, "dip_in_reflectance": {"wavelength_nm": 570, "reflectance_percent": 46}, "interband_ε2": {"0.5 eV": 82, "0.75 eV": 25, "1 eV": 23, "1.25 eV": 26, "1.5 eV": 20, "2 eV": 19, "3 eV": 22, "5 eV": 9.0}, "colour_CIELAB": {"L*": 75, "a*": 2, "b*": -6, "C*": 6}, "sunlight_absorbed_by_an_opaque_piece_percent": 46, "daylight_through_a_10_nm_film_percent": 23, "absorption_of_a_small_sphere_in_water_um2_per_um3": {"400 to 700 nm": 10, "700 to 1350 nm": 5.2}, "mean_interband_ε2_from_800_to_2500_nm": 30}, "structure": {"cell": {"a": 6.101}, "sites": [["Ni", "4a", 0.2578, 0.2578, 0.2578], ["Sb", "4a", 0.6209, 0.6209, 0.6209], ["Se", "4a", 0.8737, 0.8737, 0.8737]], "relaxed_in": "r²SCAN", "starting_structure": "a measured one from the Crystallography Open Database"}, "ground_state": {"method": "r²SCAN", "program": "dft", "energy_above_hull_meV_per_atom": 0, "magnetic_order": "none"}, "notes_on_the_results": {"notes": ["The mean ε₁ first rises through zero at 0.29 eV, but with an ε₂ of 110 that is too damped to count as a plasmon. The lowest zero that is sharp, or has little loss, is the plasmon at 19.34 eV.", "Up to 8 eV, the mean ε₂ of the transitions between bands has local peaks of 24 at 2.7 eV and 6.2 at 6.3 eV. It is already over 1 at 0.3 eV, the lowest energy that is looked at, so no onset is given. A clear window, in which it stays under 1 just above the plasmon, is looked for only where the plasmon lies under 5 eV.", "The absorption of a small sphere of it in water has no strong, clear peak between 0.5 and 5 eV, but rises to 59 μm² per μm³ by 5 eV. The sphere's plasmon needs ε₁ near −3.5 and a small ε₂."]}, "run_times": {"this_property": ["r²SCAN single point with independent-particle optics (12 atoms, 250 k-points, 86 empty bands): 24 min on 4 vCPUs (AMD EPYC)."]}}